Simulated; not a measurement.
{"formula": "Pb2As2Po5", "space_group": "P-3m1", "property": "optical response and colour of a metal", "method": {"name": "r²SCAN+rVV10", "program": "dft", "known_error": "In our tests on 21 metals, its reflectance near 633 nm missed the measured one by 4 percentage points in the median, but by 19 to 28 in copper, TiN and AuAl₂, and in an earlier test by 38 in VN."}, "notes": ["The spectrum is that of independent particles, without local fields or spin–orbit coupling. The free electrons' damping isn't calculated, but taken as 0.1 eV. The transitions between bands are smeared by 0.1 eV, and their lifetimes, which would smooth peaks and dips, are left out.", "A reflectance is a flat surface's at normal incidence, and the colour is that of its mirror reflection in daylight. They and ε are means over polarisations. The film is free-standing and has that mean ε, and the sunlight is AM1.5G. The sphere is far smaller than the wavelength, and a value for a range is a mean over photon energy.", "Local fields would change ε most for light polarised perpendicular to its layers.", "The remaining notes are on the crystal's structure and ground state.", "Nearly all the compounds of Po from which the hull is built are copies of like elements' compounds, so a missing competing phase is likelier than usual."], "caution": "Some of these results are doubtful; see the notes after them.", "structure": {"cell": {"a": 4.391, "c": 17.511}, "sites": [["Pb", "2d", "1/3", "2/3", 0.1184], ["As", "2c", 0, 0, 0.3396], ["Po", "1a", 0, 0, 0], ["Po", "2d", "1/3", "2/3", 0.426], ["Po", "2d", "1/3", "2/3", 0.7639]], "relaxed_in": "r²SCAN+rVV10", "starting_structure": "a guess, made by putting other elements into a structure that a learned potential had relaxed, and scaling its cell"}, "values": {"unscreened_plasma_energy_of_free_electrons_eV": null, "polarisation_of_plasmon_and_onset": "none, as they are those of the mean ε", "lowest_plasmon_eV": null, "interband_onset_eV": null, "reflectance_percent": {"450 nm": 83, "550 nm": 85, "633 nm": 86, "650 nm": 86}, "permittivity_at_633_nm": {"ε1": -43, "ε2": 27}, "interband_ε2": {"0.5 eV": 24, "0.75 eV": 62, "1 eV": 130, "1.25 eV": 164, "1.5 eV": 92, "2 eV": 25, "3 eV": 6.7, "5 eV": 1.7}, "plasmonic_quality_−ε1/ε2_at_633_nm": 1.6, "colour_CIELAB": {"L*": 94, "a*": 0, "b*": 2, "C*": 2}, "sunlight_absorbed_by_an_opaque_piece_percent": 18, "daylight_through_a_10_nm_film_percent": 13, "width_of_hyperbolic_range_eV": 0.0, "absorption_of_a_small_sphere_in_water_um2_per_um3": {"400 to 700 nm": 6.7, "700 to 1350 nm": 1.0}, "mean_interband_ε2_from_800_to_2500_nm": 104}, "ground_state": {"method": "r²SCAN+rVV10", "program": "dft", "energy_above_hull_meV_per_atom": 85, "magnetic_order": "none"}, "notes_on_the_results": {"notes": ["In this method it is a semimetal, whose few free carriers depend on how the Fermi level is smeared. Their plasma energy comes out about 0.3 eV, which is too rough to count as a value, and the plasmon gets none either.", "Up to 8 eV, the mean ε₂ of the transitions between bands has local peaks of 169 at 1.2 eV and 4.8 at 7.6 eV. It is already over 1 at 0.3 eV, the lowest energy that is looked at, so no onset is given.", "Between 0.5 and 5 eV, a small sphere of it in water absorbs with its most prominent peak at 4.65 eV, where its cross-section for each volume is 261 μm² per μm³ and ε is −3.2 + 1.7i for the polarisation that absorbs most. The sphere's plasmon needs ε₁ near −3.5 and a small ε₂.", "From 6.82 eV to 7.50 eV, ε₁ is negative for one polarisation and positive for another, and that is the widest of several such stretches. But to count as hyperbolic it has to be larger in size than ε₂ in both, and no such range is 0.05 eV wide. Within that stretch it comes nearest at 7.34 eV, where ε is −0.61 + 4.5i across c and 0.61 + 4.4i along c.", "The remaining notes are on the crystal's structure and ground state.", "The ground state's bands, in r²SCAN+rVV10, touch or overlap only slightly, and that functional can close a real gap.", "Spin–orbit coupling takes the ground state's density of states at the Fermi level from 0.00 to 0.06 per eV per atom."]}, "run_times": {"this_property": ["r²SCAN+rVV10 single point with independent-particle optics (9 atoms, 300 k-points, 79 empty bands, k·p interpolation between the k-points): 24 min on 16 vCPUs (Intel Xeon)."]}}